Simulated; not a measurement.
{"formula": "Sr3SeS2", "space_group": "P-3m1", "property": "shifts of the vibrations at Γ with pressure", "method": {"name": "harmonic modes at Γ, from force constants by displacements in r²SCAN+rVV10, in cells with 2% less and more volume, with the shape and atoms relaxed", "program": "The DFT code, with our own scripts for the modes and their slopes", "known_error": "In our tests on 14 insulators without moments, half of 62 measured slopes, all under 10 cm⁻¹ per GPa, were met within 0.4, and nine in ten within 1.1."}, "notes": ["A Grüneisen parameter is −d ln ν/d ln V, and a slope is that times the frequency over the bulk modulus, both at zero pressure and 0 K.", "In our tests, two codes' Grüneisen parameters differed by up to 0.15 for lines above 170 cm⁻¹, and mostly by up to 0.4 for those from 90 to 150, and none under 90 was compared. For a line near 90 cm⁻¹ that pressure softens fast, they were −5.9 and −4.4.", "Polar modes are taken at their transverse frequencies.", "The remaining notes are on the crystal's structure and ground state.", "The gap in r²SCAN+rVV10 is typically 20 to 30% too narrow, by our tests."], "structure": {"cell": {"a": 4.306, "c": 10.556}, "sites": [["Sr", "1a", 0, 0, 0], ["Sr", "2d", "1/3", "2/3", 0.3259], ["Se", "1b", 0, 0, 0.5], ["S", "2d", "1/3", "2/3", 0.837]], "relaxed_in": "r²SCAN+rVV10", "starting_structure": "a calculated one from the Open Quantum Materials Database"}, "values": {"highest_mode_slope_cm-1_per_GPa": 5.5, "highest_mode_gruneisen_parameter": 1.08, "least_gruneisen_parameter_of_modes_from_50_cm-1": 1.08, "modes": [{"frequency_cm-1": 87, "symmetry": "Eu", "allowed_in": "infrared", "gruneisen_parameter": 1.9, "slope_cm-1_per_GPa": 3.2, "kinetic_energy_and_motion": "Sr 76%, Se 19%"}, {"frequency_cm-1": 92, "symmetry": "Eg", "allowed_in": "Raman", "gruneisen_parameter": 1.9, "slope_cm-1_per_GPa": 3.3, "kinetic_energy_and_motion": "Sr 91%"}, {"frequency_cm-1": 128, "symmetry": "A2u", "allowed_in": "infrared", "gruneisen_parameter": 1.2, "slope_cm-1_per_GPa": 3.0, "kinetic_energy_and_motion": "Sr 52%, Se 44%"}, {"frequency_cm-1": 138, "symmetry": "Eu", "allowed_in": "infrared", "gruneisen_parameter": 1.8, "slope_cm-1_per_GPa": 4.9, "kinetic_energy_and_motion": "Se 61%, Sr 38%; stretches Sr–Se"}, {"frequency_cm-1": 143, "symmetry": "A1g", "allowed_in": "Raman", "gruneisen_parameter": 1.1, "slope_cm-1_per_GPa": 3.0, "kinetic_energy_and_motion": "Sr 82%, S 18%"}, {"frequency_cm-1": 169, "symmetry": "A2u", "allowed_in": "infrared", "gruneisen_parameter": 1.8, "slope_cm-1_per_GPa": 5.9, "kinetic_energy_and_motion": "Sr 53%, S 26%, Se 21%; stretches Sr–Se and Sr–S"}, {"frequency_cm-1": 187, "symmetry": "Eu", "allowed_in": "infrared", "gruneisen_parameter": 2.13, "slope_cm-1_per_GPa": 7.7, "kinetic_energy_and_motion": "S 78%, Sr 22%; stretches Sr–S"}, {"frequency_cm-1": 189, "symmetry": "Eg", "allowed_in": "Raman", "gruneisen_parameter": 1.94, "slope_cm-1_per_GPa": 7.1, "kinetic_energy_and_motion": "S 91%; stretches Sr–S"}, {"frequency_cm-1": 226, "symmetry": "A2u", "allowed_in": "infrared", "gruneisen_parameter": 1.24, "slope_cm-1_per_GPa": 5.4, "kinetic_energy_and_motion": "S 55%, Sr 30%, Se 15%; stretches Sr–S"}, {"frequency_cm-1": 262, "symmetry": "A1g", "allowed_in": "Raman", "gruneisen_parameter": 1.08, "slope_cm-1_per_GPa": 5.5, "kinetic_energy_and_motion": "S 82%, Sr 18%; stretches Sr–S"}], "bulk_modulus_GPa": 52, "percent_change_of_axes_for_1_percent_of_volume": {"a": 0.34, "c": 0.33}}, "ground_state": {"method": "r²SCAN+rVV10", "program": "dft", "energy_above_hull_meV_per_atom": 5, "magnetic_order": "none"}, "notes_on_the_results": {"notes": ["A separate calculation of its harmonic spectrum, by frozen waves, found no imaginary mode at its own wavevectors."]}, "run_times": {"this_property": ["r²SCAN+rVV10 relaxation in a fixed cell, 5 runs (6 atoms, 243 k-points): from 4 s to 8 s (both of those: 2 steps) on 16 vCPUs (AMD EPYC), summing to 31 s.", "r²SCAN+rVV10 finite-difference Γ-point phonons with their ground state, 3 runs (6 atoms, 81 k-points): 8 to 27 s each on 16 vCPUs, summing to 44 s.", "Together these used 20 vCPU-minutes."]}}